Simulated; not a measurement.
{"formula": "MgHgZn2S4", "space_group": "I-42m", "property": "point defect", "of": {"defect": "Li on Mg's site"}, "method": {"name": "r²SCAN supercell at one k-point, searched from several starting structures in PBEsol, corrected for its size, and set against HSE06's band edges", "program": "VASP 6.6.1, with our DFT code for the band edges and the permittivity, and pydefect 0.10.1 for the correction", "known_error": "Twenty-four acceptors' levels were 0.26 eV from measured ones on average, and mostly too deep; formation energies were 0.5 eV off for Schottky and Frenkel pairs, nearly all in halides, and a like calculation of neutral oxygen vacancies was 0.8 eV off."}, "notes": ["Charges from +1 to −1 were calculated, in a supercell of 48 atoms whose images lie 10.4 Å apart. There, at one mean-value k-point, away from Γ, VASP relaxed nine defect structures with PBEsol, and then, with r²SCAN, the best at each charge that the defect held. A relaxation stops, often at its first step in the second functional, once it is predicted to gain under 4 meV more in the first or 8 meV in the second, and that gain is counted. One that runs out of steps may have up to 50 meV left. The size correction (after Kumagai and Oba) uses a static permittivity of 9.9.", "This Li has no valence electron left to give once the defect's charge is −1, so at +1 the further holes are on the host's atoms. Only the nearest neighbours are listed, so longer bonds may be left out. HSE06 often makes so wide a gap too narrow, by a few tenths of an eV or, in the widest, by over 2 eV, so levels may lie further from one edge or both than is given, and one just inside the true gap may be missed. The edges' error also passes into the formation energies of charged states, and of those with a shallow or localised carrier.", "The remaining notes are on the crystal's structure and ground state.", "The gap in r²SCAN is typically 20 to 30% too narrow, by our tests."], "caution": "Some of these results are doubtful; see the notes after them.", "values": {"host_band_gap_eV": 2.68, "stable_charges": [1, -1], "transition_levels": [{"charges": "+1/-1", "above_valence_band_eV": 0.6, "below_conduction_band_eV": 2.08}], "formation_energy_with_fermi_level_at_valence_band_top_eV": {"+1": 0.24, "-1": 1.45}, "formation_energy_with_fermi_level_in_mid_gap_eV": 0.11, "growth_for_these_energies": {"favours_the_defect": "most", "chemical_potentials_from_elements_at_0_K_eV": {"Li": -2.27, "Mg": -3.35}, "in_equilibrium_with": ["the phases into which the crystal would decompose, in its place", "elemental S", "solid MgS from the Materials Project", "solid Li₂S from the Materials Project"]}}, "structure": {"cell": {"a": 5.544, "c": 11.337}, "sites": [["Mg", "2a", 0, 0, 0], ["Hg", "2b", 0, 0, 0.5], ["Zn", "4d", 0, 0.5, 0.25], ["S", "8i", 0.2406, 0.2406, 0.1358]], "relaxed_in": "r²SCAN", "starting_structure": "a calculated one from the Alexandria database"}, "ground_state": {"method": "r²SCAN", "program": "our DFT code", "energy_above_hull_meV_per_atom": 31, "magnetic_order": "none"}, "notes_on_the_results": {"notes": ["Aligned by the mean electrostatic potential, HSE06's valence-band top lies 0.42 eV below r²SCAN's, and its conduction-band bottom 0.19 eV above r²SCAN's, whose gap is 2.07 eV with the supercell's settings. These values leave out spin–orbit coupling, which hardly changes the ground state's gap. Unless it is said below, a deep level stays put while those edges move, so its depth changes by that edge's shift.", "The level (+1/−1) takes more than one electron at once (negative U), and there the charge 0 lies 0.24 eV higher with its hole self-trapped (and its self-interaction taken out).", "At a charge of −1, it has 4 S at 2.39 Å, where Mg had 4 S at 2.44 Å. At a charge of +1, it has 4 S at 2.29 to 2.42 Å, where Mg had 4 S at 2.44 Å, and lies 0.4 Å off the site, and 2 S atoms have moved 0.9 Å off their sites, and two S have formed a bond of 2.12 Å.", "These energies put the crystal 31 meV per atom above its competing phases of other formulas, so it is taken as level with them, which narrows the chemical potentials' range or fixes them.", "The following capture's numbers are only for information, and aren't settled, since one of its two states is never stable. At a charge of 0 the defect can capture an electron from the conduction-band bottom, which frees 2.32 eV. The atoms then move, by 3.7 amu^½ Å in mass-weighted distance, and give 0.39 eV to phonons, so the emission peaks at 1.93 eV. Of that relaxation, 0.14 eV is the correction for the cell's size, mostly for the ions' polarisation beyond it. The motion and its forces are only those within the cell. By the forces that set off that motion, the phonons' mean energy is 30 meV, and so the Huang–Rhys factor is 13. That makes the band 0.25 eV wide at half its height in the cold, and 0.35 eV at 300 K. The two states' parabolas cross 2.4 eV up, which is the classical barrier to capture without light. Any error in HSE06's gap passes into these energies. This capture is at the level (0/−1), 0.36 eV above the valence-band top and 2.32 eV below the conduction-band bottom. That isn't among the levels above, since the state at a charge of 0 misses being stable by 0.24 eV where it comes nearest. In that state the hole traps itself. 41% of its orbital is on one S, with 18% in all on two more S nearby. The first S's 2 bonds to Zn, of 2.32 Å, lengthen by 0.04 Å, its bond to Li, of 2.39 Å, lengthens by 0.24 Å, and its bond to Hg, of 2.51 Å, lengthens by 0.15 Å.", "With the Fermi level at the valence-band top, the formation energy is 1.08 eV at a charge of 0. By these runs that charge is never stable.", "With the Fermi level less than 1.23 eV below the conduction-band bottom its energy is below zero, so it would form until it had pushed the Fermi level back."]}, "run_times": {"this_property": ["Our DFT code, r²SCAN single point (8 atoms, 75 k-points): 6 s on 4 vCPUs (AMD EPYC).", "Our DFT code, HSE06 single point (8 atoms, 75 k-points): 24 s on 16 vCPUs (AMD EPYC).", "Our DFT code, r²SCAN single point with band energies (8 atoms, 147 k-points, bands at 4 k-points): 8 s on 4 vCPUs (AMD EPYC).", "Our DFT code, r²SCAN DFPT Γ-point phonons, permittivity and Born charges with their ground state (8 atoms, 5×5×5 k-mesh, further k-points of its own for the field's response): 35 s on 16 vCPUs (AMD EPYC).", "pydefect, finite-size charge corrections, 14 runs: 2 to 3 s each on 4 vCPUs (AMD EPYC), summing to 40 s.", "Its runs, timed or not, include those on the perfect crystal, and any on an element, but not those behind its hull of competing phases."]}}